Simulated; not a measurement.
{"formula": "Sr2ZnP2", "space_group": "Ibam", "property": "band gap", "method": {"name": "HSE06, without phonons or spin–orbit coupling, but for the values that name the coupling", "program": "dft", "known_error": "In our tests on 150 semiconductors to which it gave 1 to 4 eV, HSE06 missed the measured gap by 0.3 eV on average, and was up to about 1 eV too narrow in ionic ones."}, "notes": ["Coordinates of k are in the reciprocal axes of the conventional cell."], "values": {"band_gap_eV": 1.4, "gap_type": "indirect", "valence_top_at": "Γ", "conduction_bottom_at": "zone-boundary point k = (0, 1, 0)", "least_direct_gap_eV": 1.71, "least_direct_gap_at": "zone-boundary point k = (0, 1, 0)", "band_gap_with_spin_orbit_eV": 1.39}, "structure": {"cell": {"a": 6.443, "b": 12.456, "c": 6.173}, "sites": [["Sr", "8j", 0.1912, 0.3594, 0], ["Zn", "4a", 0, 0, 0.25], ["P", "8j", 0.2089, 0.1109, 0]], "relaxed_in": "r²SCAN+rVV10", "starting_structure": "a calculated one from the Open Quantum Materials Database"}, "ground_state": {"method": "r²SCAN+rVV10", "program": "dft", "energy_above_hull_meV_per_atom": 0, "band_gap_eV": 1.0, "magnetic_order": "none"}, "notes_on_the_results": {"notes": ["The gap with spin–orbit coupling is HSE06's, less the 0.01 eV that the coupling takes from the gap in r²SCAN on this structure."]}, "run_times": {"this_property": ["HSE06 single point with band energies (10 atoms, 75 k-points, bands at 2 k-points): 25 s on 16 vCPUs (AMD EPYC).", "r²SCAN single point, 2 runs (10 atoms): 10 s (36 k-points) and 14 s (147 k-points) on 4 vCPUs (AMD EPYC).", "r²SCAN single point with band energies, 2 runs (10 atoms, 36 k-points): 8 s (bands at 8 k-points) and 21 s (bands at 63 k-points) on 4 vCPUs (AMD EPYC).", "r²SCAN+SOC single point with band energies (10 atoms, 36 k-points, with a search for the band edges over many further k-points): 10 s on 16 vCPUs (AMD EPYC).", "Together these used 13 vCPU-minutes.", "Of these, the runs added for a study of the band edges with spin–orbit coupling (methods run: r²SCAN, r²SCAN+SOC) used 6.2 vCPU-minutes.", "A calculation may also rest on runs that weren't added for it."]}}